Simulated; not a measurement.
{"formula": "Sr3Ca5Mn8O24", "space_group": "P4/mmm", "property": "relaxed structure and formation energy", "method": {"name": "r²SCAN+U (U = 1.7 eV on Mn)", "program": "dft", "known_error": "On oxides and halides with a U in our tests, it missed measured formation enthalpies by 0.03 eV per atom and volumes by 1% on average. Its competing phases and elements may have used any of our builds. Put on one zero, their energies agreed within 0.13 meV per atom in nine of ten, but about one magnetic run in fifty ended in another state."}, "notes": ["A learned potential took the relaxation's first steps, and DFT finished it. No distortion of lower symmetry was looked for, except any that an order of spins or orbitals brings, so the crystal may be unstable against one.", "The hull is built from a list of measured and predicted phases of these elements, in the same method. Most of those were relaxed by a learned potential and then loosely by DFT, which in a few left the potential's cell as it was.", "The energies of the metals with a U, and of O₂, F₂ and Cl₂, each have a shift that is fitted to measured formation enthalpies.", "A label such as Sr1 counts that element's sites, in the structure's order.", "The formation energy is relative to fcc Sr (ferromagnetic in r²SCAN, unlike the real metal; the moments lower that metal by about 8 meV per Sr atom), fcc Ca, Mn's fitted energy and O₂'s fitted energy.", "In our tests on oxides, the gap in r²SCAN with a U missed measured ones by 0.5 eV on average, and was about as often too wide as too narrow.", "r²SCAN+U can choose the wrong magnetic order, or give one to a crystal that really has none."], "caution": "Some of these results are doubtful; see the notes after them.", "structure": {"cell": {"a": 7.54, "c": 7.446}, "sites": [["Sr", "1a", 0, 0, 0], ["Sr", "2f", 0, 0.5, 0], ["Ca", "1b", 0, 0, 0.5], ["Ca", "1c", 0.5, 0.5, 0], ["Ca", "1d", 0.5, 0.5, 0.5], ["Ca", "2e", 0, 0.5, 0.5], ["Mn", "8r", 0.2517, 0.2517, 0.2527], ["O", "4j", 0.2282, 0.2282, 0], ["O", "4k", 0.2808, 0.2808, 0.5], ["O", "8s", 0.2526, 0, 0.2844], ["O", "8t", 0.2536, 0.5, 0.2243]], "relaxed_in": "r²SCAN+U (U = 1.7 eV on Mn)", "before_relaxation": {"source": "a calculated one from the Materials Project", "space_group": "P4/mmm", "cell": {"a": 7.667, "c": 7.667}, "sites": [["Sr", "1a", 0, 0, 0], ["Sr", "2f", 0, 0.5, 0], ["Ca", "1b", 0, 0, 0.5], ["Ca", "1c", 0.5, 0.5, 0], ["Ca", "1d", 0.5, 0.5, 0.5], ["Ca", "2e", 0, 0.5, 0.5], ["Mn", "8r", 0.2504, 0.2504, 0.2513], ["O", "4j", 0.2521, 0.2521, 0], ["O", "4k", 0.2501, 0.2501, 0.5], ["O", "8s", 0.2502, 0, 0.2543], ["O", "8t", 0.252, 0.5, 0.2523]]}}, "values": {"formation_energy_eV_per_atom": -2.509, "energy_above_hull_meV_per_atom": 44, "band_gap_eV": 1.05, "density_g_per_cm3": 5.05, "volume_Å3_per_atom": 10.58, "magnetic_order": "antiferromagnetic", "kind_of_order_is_decided_in_this_method": true, "net_moment_μB_per_formula_unit": 0.0, "dimensions_of_bonding": 3, "is_polar": false, "nearest_neighbours_Å": {"Mn–O": 1.87, "Ca–O": 2.34, "Sr–O": 2.43}, "neighbours": {"Sr1": "12 O (4 at 2.43 and 8 at 2.85 Å) [SrO₁₂ cuboctahedron]", "Sr2": "12 O (4 at 2.54, 4 at 2.68 and 4 at 2.82 Å) [SrO₁₂ cuboctahedron]", "Ca1": "12 O (8 at 2.49 and 4 at 2.99 Å) [distorted CaO₁₂ cuboctahedron]", "Ca2": "12 O (8 at 2.50 and 4 at 2.90 Å) [CaO₁₂ cuboctahedron]", "Ca3": "12 O (4 at 2.34 and 8 at 2.77 Å) [CaO₁₂ cuboctahedron]", "Ca4": "12 O (4 at 2.46, 4 at 2.69 and 4 at 2.81 Å) [distorted CaO₁₂ cuboctahedron]", "Mn": "6 O at 1.87 to 1.91 Å [MnO₆ octahedron]", "O1": "2 Mn at 1.90 Å (165° apart), 3 Sr (1 at 2.43 and 2 at 2.68 Å) and 1 Ca at 2.90 Å", "O2": "2 Mn at 1.87 Å (161° apart) and 4 Ca (1 at 2.34, 2 at 2.69 and 1 at 2.99 Å)", "O3": "2 Mn at 1.91 Å (166° apart), 2 Ca at 2.46 and 2.49 Å and 2 Sr at 2.82 and 2.85 Å", "O4": "2 Mn at 1.88 Å (167° apart), 3 Ca (1 at 2.50, 1 at 2.77 and 1 at 2.81 Å) and 1 Sr at 2.54 Å"}, "shortest_distances_of_other_pairs_Å": {"Ca–Mn": 3.23, "Sr–Mn": 3.26, "Mn–Mn": 3.68, "Sr–Ca": 3.72, "Ca–Ca": 3.72, "Sr–Sr": 3.77}, "lowest_mixture_of_other_formulas": [{"formula": "Ca2Mn3O8", "space_group": "C2/m", "share_of_atoms": 0.406, "formation_energy_eV_per_atom": -2.432, "structure_is_from": "the Materials Project"}, {"formula": "SrMnO3", "space_group": "C222_1", "share_of_atoms": 0.375, "formation_energy_eV_per_atom": -2.551, "structure_is_from": "the Materials Project"}, {"formula": "Ca2MnO4", "space_group": "I4_1/acd", "share_of_atoms": 0.219, "formation_energy_eV_per_atom": -2.784, "structure_is_from": "the Materials Project"}], "energy_above_that_mixture_meV_per_atom": 44}, "notes_on_the_results": {"notes": ["Through its 12 O, Sr1 shares faces with 4 Sr, 2 Ca and 8 Mn, and corners with 12 Ca. Through its 12 O, Sr2 shares faces with 2 Sr, 4 Ca and 8 Mn, and corners with 4 Sr and 8 Ca. Through its 12 O, each Ca shares faces with 0 to 4 Sr, 2 to 6 Ca and 8 Mn, and corners with 4 to 8 Sr and 4 to 8 Ca. Through its 6 O, Mn shares faces with 3 Sr and 5 Ca, and corners with 6 Mn (Mn–O–Mn 161 to 167°).", "No other structure of this formula was found to lie lower.", "Occupations of the d shells' natural orbitals, out of 1 for each spin, with U = 1.7 eV on Mn: Mn, majority 0.99 × 3, 0.46, 0.45 and minority 0.32, 0.31, 0.16 × 3.", "Whether the band gap is direct is left open, since the calculated cell is nearly 4 copies of a smaller one, whose bands it folds together."]}, "run_times": {"relaxation_and_ground_state": ["The learned potential PET-OMat, first guess at the structure, which DFT may not use (40 atoms): 8 s on 4 vCPUs (AMD EPYC).", "r²SCAN+U single point, 7 runs (40 atoms): from 46 s to 3.3 min (both of those: 3×3×3 k-mesh, spin-polarised) on 4 vCPUs (Intel Xeon), summing to 12 min.", "r²SCAN+U single point, 59 runs (spin-polarised): from 18 s to 92 s (both of those: 80 atoms, 24 k-points, light settings) on 16 vCPUs, summing to 40 min.", "r²SCAN+U search for the lowest filling of the orbitals (40 atoms, 8 k-points, spin-polarised, light settings): 3.5 min on 4 vCPUs (Intel Xeon).", "r²SCAN+U relaxation, 2 runs (40 atoms, spin-polarised): 17 s (3×3×3 k-mesh, 5 steps) and 1.7 min (5×5×5 k-mesh, 7 steps) on 16 vCPUs.", "r²SCAN+U single point with band energies, 2 runs (40 atoms, 5×5×5 k-mesh, spin-polarised): 60 s (bands at 24 k-points) and 70 s (bands at 3 k-points) on 16 vCPUs (Intel Xeon).", "Together these used 13 vCPU-hours."]}}